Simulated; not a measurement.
{"material": "amorphous SiO₂/largely crystalline HfO₂ with an oxide layer of 75% Mo and 25% Ba", "family": "dipole layers between amorphous silica and largely crystalline hafnia", "design": {"dopant": "Mo", "codopant": "Ba", "share": 25}, "added_cations_1e14_per_cm2": {"Ba": 1.81, "Mo": 5.44}, "method": "Learned potentials made this structure. NEP89 quenched the two films, and PET-MAD relaxed them, and then, with every mass set to 25 u, melted the middle of the stack at 5000 K, held it at 3200 K for 4.5 ps, cooled it to 1400 K in 9 ps and then to 100 K, and relaxed it. r²SCAN at 500 eV (PAW, Γ point, dipole correction) then relaxed it for up to 12 steps, towards 0.12 eV/Å. Atoms tagged 0 stayed where the potentials put them, and those tagged 2 moved as one body. The undoped stacks' and crystalline oxides' values were calculated beforehand in the DFT code, with the same PAW files. A threshold shift is the vacuum step of a blank, which is the same stack with a layer of HfO₂, less this stack's.", "check_against_measurements": "This method missed its check: for six elements, differences between mean shifts were 0.32 V off, where 0.25 was allowed and predicting no change gives 0.44. That supports a large change's direction, and not its size. The other quantities are unchecked. No measured shift was compared for Ba. No measured shift was compared for Mo.", "limits": "There is no silicon channel, gate metal or fixed charge, and the layer was put at the interface by hand. The potentials have no explicit long-range electrostatics. PET-MAD's energies favour large dipoles more than r²SCAN's do, so it probably exaggerates differences between layers. The slab's free faces can set its gap. The melt's height is fixed by an assumed volume for each oxide, which the added thickness mostly repeats.", "note": "This is one small glass. Its step scatters from glass to glass by 0.6 to 1.2 V, depending on the layer, so only the mean of many is a prediction. A state's shares are as the DFT code divides it among the atoms, and another division would give other shares.", "zero_of_the_shifts": "The blank only adds HfO₂ to HfO₂, which should shift nothing, yet its vacuum step lies 0.26 ± 0.05 V from that of the stack with no layer, for an unknown cause. So the zero of these shifts is unsure by about that much, and those from the blank were mostly more negative than the measured ones.", "threshold_shift_of_all_cells_V": {"mean": -0.727, "standard_error": 0.089, "cells": 125, "mean_from_the_stack_with_no_layer": -0.458}, "r2SCAN": {"vacuum_step_hafnia_less_silica_eV": -0.434, "slab_gap_eV": 1.998, "highest_filled_state_shares": {"Si": 0.0, "O": 0.95, "Hf": 0.05, "Mo": 0.0, "Ba": 0.0}, "lowest_empty_state_shares": {"Si": 0.0, "O": 0.41, "Hf": 0.01, "Mo": 0.58, "Ba": 0.0}, "threshold_shift_V": -1.192, "largest_force_left_eV_per_angstrom": 0.178, "dopants": {"Ba": {"effective_coordination_number": 5.3, "oxygen_bond_angstrom": 2.681, "share_of_its_oxygens_on_Si": 0.38, "share_of_its_oxygens_on_Hf": 0.0}, "Mo": {"effective_coordination_number": 4.04, "oxygen_bond_angstrom": 1.788, "share_of_its_oxygens_on_Si": 0.12, "share_of_its_oxygens_on_Hf": 0.29}}, "Si_O_Si_bridges": 46, "oxygens_on_one_Si": 4, "O_O_bonds": 0}, "structure_from_the_learned_potentials": {"cell_angstrom": [10.5, 10.5, 31.0], "elements": "Si Si O O Si O O Si O Si Si Si O O O O Si Si O O O O Si O O O O O Si O Si O O O O O Si O Si O Si O O O O O O O O O Si O Si Si Si Si O Si O O O O O Si Si O O O O O O Si O O O O O O Hf O O O O O Hf O O Hf O Hf O O Hf O O O Hf Hf O Hf Hf O O Hf O O O O Hf Hf O Hf Hf Hf O O O O Hf O O O O O O O Hf O Hf Hf O O Hf O O O O Hf Hf Hf O Hf O O O O O O Mo Mo Ba O O O Mo Mo Mo O O O O Mo O O Ba O O O O O O O", "tags": "1001111011100101110100101010010110101001110001111110100011100001001110101122122121122222211111211212222112122221212111122211111121222121212111221111111111111111111111111111", "positions_angstrom": [[5.866, 3.094, 12.003], [10.06, 7.42, 6.574], [2.42, 7.739, 7.713], [3.616, 8.175, 10.07], [9.222, 0.718, 12.028], [0.706, 3.378, 9.824], [6.124, 5.834, 10.33], [6.4, 3.985, 7.121], [5.764, 10.415, 11.219], [3.127, 1.708, 11.751], [7.677, 1.866, 14.295], [7.18, 6.887, 6.268], [9.618, 8.591, 7.626], [4.598, 2.28, 11.384], [2.889, 2.609, 8.637], [0.693, 9.35, 9.9], [0.629, 3.255, 11.441], [7.303, 4.719, 9.901], [6.654, 5.325, 6.178], [0.12, 4.666, 12.042], [2.307, 5.9, 5.917], [6.117, 7.909, 5.538], [4.814, 5.407, 11.216], [0.992, 3.598, 7.111], [4.037, 4.401, 10.246], [8.722, 7.001, 5.708], [10.222, 7.203, 11.158], [6.251, 1.048, 8.685], [8.091, 9.01, 7.991], [5.27, 4.529, 12.518], [3.432, 8.661, 8.563], [3.59, 0.608, 12.848], [9.95, 9.749, 12.074], [0.709, 1.144, 8.558], [8.109, 0.936, 10.862], [4.889, 4.062, 7.69], [9.464, 5.841, 11.702], [2.571, 5.163, 8.391], [4.986, 8.916, 6.162], [1.83, 8.375, 12.059], [1.567, 0.118, 9.452], [2.229, 0.872, 10.716], [0.806, 8.001, 5.67], [0.138, 6.085, 7.335], [6.625, 2.439, 6.54], [5.726, 10.23, 14.031], [6.534, 2.359, 13.247], [6.876, 3.393, 10.775], [10.239, 1.964, 11.865], [8.731, 5.263, 10.35], [3.318, 7.925, 11.632], [2.778, 10.134, 8.556], [0.384, 8.64, 11.324], [1.266, 2.675, 8.446], [3.678, 4.028, 8.757], [6.469, 0.862, 7.06], [3.683, 6.367, 11.852], [4.932, 10.176, 12.641], [8.64, 3.062, 14.753], [7.447, 4.266, 8.32], [7.717, 10.283, 7.004], [4.834, 8.659, 7.769], [3.55, 8.438, 5.476], [6.872, 0.249, 10.044], [1.484, 5.181, 7.166], [7.299, 7.582, 7.754], [2.124, 2.95, 12.17], [7.627, 9.416, 9.483], [8.543, 0.745, 13.499], [5.354, 0.035, 6.135], [4.417, 8.651, 12.54], [2.321, 7.546, 6.098], [10.395, 0.804, 21.608], [3.357, 3.935, 17.834], [3.702, 4.344, 25.473], [6.147, 7.838, 25.521], [7.816, 0.753, 21.768], [6.466, 6.086, 23.709], [7.583, 0.838, 23.988], [2.434, 9.545, 19.971], [3.746, 6.083, 23.512], [7.017, 1.184, 15.607], [2.602, 7.774, 21.802], [9.0, 9.586, 23.512], [7.584, 4.337, 23.995], [8.954, 7.838, 25.469], [3.7, 0.839, 25.464], [2.335, 7.835, 23.99], [6.142, 0.834, 25.514], [1.419, 7.662, 20.007], [5.118, 0.866, 21.542], [0.145, 5.958, 19.825], [9.241, 9.617, 21.394], [7.853, 6.139, 19.908], [8.948, 0.84, 25.465], [1.404, 9.416, 15.484], [1.389, 0.924, 20.158], [10.248, 6.086, 25.098], [10.395, 7.939, 21.35], [2.335, 4.337, 23.995], [5.0, 9.584, 25.092], [6.465, 2.588, 23.706], [1.22, 9.587, 23.71], [6.611, 4.434, 20.094], [0.127, 2.612, 19.85], [6.146, 4.333, 25.524], [7.758, 0.78, 18.174], [8.994, 2.591, 23.512], [4.997, 6.085, 25.1], [2.332, 0.838, 23.993], [3.745, 2.594, 23.514], [9.25, 6.081, 21.352], [7.587, 7.836, 23.994], [4.02, 2.592, 21.392], [1.216, 6.086, 23.703], [10.38, 9.963, 19.439], [5.27, 2.555, 19.621], [7.868, 7.86, 21.878], [9.23, 2.603, 21.376], [8.952, 4.344, 25.47], [3.748, 9.584, 23.508], [1.215, 2.587, 23.703], [2.608, 0.824, 21.848], [5.419, 9.54, 19.845], [1.468, 1.978, 15.331], [10.391, 4.32, 21.715], [1.31, 4.306, 20.275], [7.728, 2.643, 20.059], [10.247, 9.585, 25.099], [3.999, 6.097, 21.39], [0.897, 7.834, 25.52], [0.891, 0.838, 25.522], [4.997, 2.586, 25.099], [6.179, 4.318, 17.989], [0.895, 4.334, 25.52], [7.878, 4.414, 21.839], [3.704, 7.837, 25.463], [3.954, 9.581, 21.36], [10.246, 2.587, 25.097], [6.542, 7.831, 20.301], [2.586, 2.609, 20.02], [6.57, 0.851, 20.068], [6.471, 9.585, 23.701], [8.994, 6.088, 23.512], [10.321, 7.237, 15.247], [5.15, 4.316, 21.533], [2.609, 4.364, 21.877], [3.545, 0.261, 15.771], [1.733, 0.6, 16.305], [1.241, 7.688, 16.09], [7.795, 7.728, 14.652], [9.007, 3.53, 17.658], [8.167, 5.66, 16.101], [0.404, 4.672, 15.954], [9.095, 10.154, 18.038], [4.879, 3.18, 17.587], [5.412, 0.232, 15.977], [5.177, 1.159, 17.534], [5.124, 7.867, 21.745], [8.504, 6.17, 12.895], [2.039, 0.984, 17.977], [9.196, 4.254, 16.137], [8.628, 8.741, 17.189], [4.858, 3.083, 15.82], [2.699, 4.302, 14.754], [2.61, 6.781, 15.524], [7.953, 9.439, 19.821], [5.835, 9.204, 16.552], [2.625, 6.023, 19.895], [10.293, 0.413, 16.886], [5.378, 6.208, 19.865], [1.184, 7.774, 17.883]]}, "structure_after_r2SCAN": {"cell_angstrom": [10.5, 10.5, 31.0], "elements": "Si Si O O Si O O Si O Si Si Si O O O O Si Si O O O O Si O O O O O Si O Si O O O O O Si O Si O Si O O O O O O O O O Si O Si Si Si Si O Si O O O O O Si Si O O O O O O Si O O O O O O Hf O O O O O Hf O O Hf O Hf O O Hf O O O Hf Hf O Hf Hf O O Hf O O O O Hf Hf O Hf Hf Hf O O O O Hf O O O O O O O Hf O Hf Hf O O Hf O O O O Hf Hf Hf O Hf O O O O O O Mo Mo Ba O O O Mo Mo Mo O O O O Mo O O Ba O O O O O O O", "tags": "1001111011100101110100101010010110101001110001111110100011100001001110101122122121122222211111211212222112122221212111122211111121222121212111221111111111111111111111111111", "positions_angstrom": [[5.84, 3.043, 11.859], [10.06, 7.42, 6.574], [2.42, 7.739, 7.713], [3.635, 8.146, 10.058], [9.31, 0.727, 11.935], [0.707, 3.406, 9.789], [6.178, 5.849, 10.337], [6.4, 3.985, 7.121], [5.882, 10.471, 11.253], [3.176, 1.731, 11.68], [7.711, 1.966, 14.069], [7.18, 6.887, 6.268], [9.618, 8.591, 7.626], [4.599, 2.284, 11.125], [2.889, 2.609, 8.637], [0.709, 9.334, 9.868], [0.684, 3.281, 11.408], [7.343, 4.736, 9.891], [6.654, 5.325, 6.178], [0.156, 4.677, 11.997], [2.307, 5.9, 5.917], [6.117, 7.909, 5.538], [4.858, 5.44, 11.204], [0.992, 3.598, 7.111], [4.025, 4.508, 10.218], [8.722, 7.001, 5.708], [10.272, 7.195, 11.104], [6.251, 1.048, 8.685], [8.091, 9.01, 7.991], [5.269, 4.46, 12.45], [3.432, 8.661, 8.563], [3.747, 0.777, 12.856], [9.993, 9.737, 12.042], [0.709, 1.144, 8.558], [8.235, 0.952, 10.733], [4.889, 4.062, 7.69], [9.514, 5.852, 11.685], [2.571, 5.163, 8.391], [4.986, 8.916, 6.162], [1.866, 8.368, 12.044], [1.571, 0.117, 9.453], [2.252, 0.801, 10.748], [0.806, 8.001, 5.67], [0.138, 6.085, 7.335], [6.625, 2.439, 6.54], [5.84, 10.219, 14.058], [6.443, 2.206, 13.066], [6.919, 3.389, 10.716], [10.346, 1.952, 11.806], [8.764, 5.278, 10.337], [3.374, 7.973, 11.638], [2.778, 10.134, 8.556], [0.428, 8.625, 11.297], [1.266, 2.675, 8.446], [3.678, 4.028, 8.757], [6.469, 0.862, 7.06], [3.814, 6.435, 11.93], [5.036, 10.266, 12.679], [8.561, 3.308, 14.236], [7.447, 4.266, 8.32], [7.717, 10.283, 7.004], [4.834, 8.659, 7.769], [3.55, 8.438, 5.476], [6.928, 0.268, 10.03], [1.484, 5.181, 7.166], [7.299, 7.582, 7.754], [2.202, 2.998, 12.053], [7.621, 9.4, 9.478], [8.594, 0.793, 13.375], [5.354, 0.035, 6.135], [4.424, 8.785, 12.51], [2.321, 7.546, 6.098], [10.726, 1.353, 21.254], [3.731, 4.412, 17.367], [4.039, 4.901, 25.129], [6.484, 8.396, 25.177], [8.15, 1.312, 21.406], [6.804, 6.644, 23.365], [7.921, 1.396, 23.645], [2.781, 10.114, 19.631], [4.083, 6.64, 23.169], [7.227, 1.313, 15.458], [2.937, 8.332, 21.45], [9.338, 10.143, 23.168], [7.921, 4.895, 23.651], [9.292, 8.396, 25.126], [4.038, 1.396, 25.12], [2.672, 8.393, 23.647], [6.479, 1.391, 25.17], [1.761, 8.23, 19.68], [5.45, 1.441, 21.202], [0.478, 6.532, 19.479], [9.575, 10.168, 21.075], [8.191, 6.687, 19.564], [9.285, 1.398, 25.121], [1.77, 9.845, 14.993], [1.716, 1.491, 19.816], [10.586, 6.643, 24.754], [10.733, 8.499, 21.019], [2.672, 4.895, 23.651], [5.337, 10.141, 24.748], [6.803, 3.146, 23.363], [1.558, 10.144, 23.367], [6.941, 4.996, 19.769], [0.446, 3.181, 19.515], [6.483, 4.891, 25.18], [8.151, 1.28, 17.874], [9.331, 3.149, 23.169], [5.335, 6.642, 24.756], [2.669, 1.396, 23.649], [4.082, 3.152, 23.17], [9.584, 6.648, 21.009], [7.924, 8.393, 23.65], [4.326, 3.161, 21.066], [1.553, 6.643, 23.36], [10.708, 10.468, 19.089], [5.591, 3.14, 19.314], [8.202, 8.404, 21.536], [9.547, 3.158, 21.025], [9.29, 4.901, 25.126], [4.085, 10.141, 23.164], [1.552, 3.144, 23.359], [2.945, 1.395, 21.498], [5.768, 10.096, 19.543], [1.809, 2.341, 14.994], [10.714, 4.887, 21.373], [1.627, 4.869, 19.946], [8.061, 3.209, 19.681], [10.584, 10.143, 24.756], [4.331, 6.648, 21.045], [1.234, 8.391, 25.176], [1.228, 1.396, 25.178], [5.334, 3.144, 24.756], [6.527, 4.796, 17.631], [1.232, 4.892, 25.177], [8.208, 4.965, 21.484], [4.041, 8.394, 25.119], [4.291, 10.141, 21.025], [10.583, 3.144, 24.754], [6.868, 8.37, 19.965], [2.919, 3.174, 19.656], [6.871, 1.42, 19.727], [6.808, 10.142, 23.357], [9.331, 6.646, 23.168], [10.558, 7.672, 15.127], [5.483, 4.874, 21.206], [2.94, 4.918, 21.53], [3.806, 0.554, 15.75], [1.922, 0.993, 16.02], [1.57, 8.186, 15.748], [8.012, 8.042, 14.544], [9.53, 3.63, 16.93], [8.423, 5.913, 15.831], [0.545, 4.933, 15.02], [9.374, 10.554, 17.748], [5.257, 3.609, 17.302], [5.618, 0.456, 15.981], [5.519, 1.551, 17.461], [5.455, 8.41, 21.402], [8.602, 6.214, 12.903], [2.208, 1.525, 17.657], [9.403, 4.509, 15.484], [8.811, 9.124, 16.984], [5.304, 3.309, 15.563], [3.089, 4.636, 14.569], [2.838, 7.132, 15.201], [8.299, 9.943, 19.493], [6.006, 9.463, 16.662], [2.959, 6.58, 19.544], [10.578, 0.669, 16.456], [5.708, 6.75, 19.516], [1.588, 8.384, 17.529]]}, "run_times": ["melt and quench of 2 cells with the learned potential PET-MAD, 64 runs (172 atoms): 2,215 to 5,011 s each on 4 vCPUs (AMD EPYC, Intel Xeon).", "r²SCAN relaxation, 128 runs (172 atoms): 112 to 2,247 s each on 16 vCPUs (AMD EPYC, Intel Xeon).", "HSE06 single point, 4 runs (172 atoms): 556 to 752 s each on 16 vCPUs (AMD EPYC, Intel Xeon)."]}